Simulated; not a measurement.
{"formula": "BaAg", "space_group": "Pnma", "property": "shifts of the vibrations at Γ with pressure", "method": {"name": "harmonic modes at Γ, from force constants by perturbation theory in r²SCAN, in cells with 2% less and more volume, with the shape and atoms relaxed", "program": "The DFT code, with our own scripts for the modes and their slopes", "known_error": "In our only test on a metal, Sb, the slope was nearly twice the measured one, while in 14 insulators without moments, half of 62 measured slopes, all under 10 cm⁻¹ per GPa, were met within 0.4."}, "notes": ["A Grüneisen parameter is −d ln ν/d ln V, and a slope is that times the frequency over the bulk modulus, both at zero pressure and 0 K.", "Under 50 cm⁻¹ neither a Grüneisen parameter nor a slope counts as a value, since a small error in the forces can change them much.", "In our tests, two codes' Grüneisen parameters differed by up to 0.15 for lines above 170 cm⁻¹, and mostly by up to 0.4 for those from 90 to 150, and none under 90 was compared. For a line near 90 cm⁻¹ that pressure softens fast, they were −5.9 and −4.4.", "In our tests on 20 non-magnetic metals in r²SCAN, 1.5 times the k-points along each axis changed the highest line's Grüneisen parameter by 3% or less in 18, and by 10 and 14% in the other two.", "The k-points can move a metal's low modes far: in our tests a denser mesh raised one by half in one metal, and made a large imaginary one real in another."], "caution": "Some of these results are doubtful; see the notes after them.", "values": {"highest_mode_slope_cm-1_per_GPa": 6.8, "highest_mode_gruneisen_parameter": 1.7, "least_gruneisen_parameter_of_modes_from_50_cm-1": 0.5, "modes": [{"frequency_cm-1": 43, "symmetry": "Ag", "allowed_in": "Raman", "gruneisen_parameter": null, "slope_cm-1_per_GPa": null, "kinetic_energy_and_motion": "Ba 83%, Ag 17%"}, {"frequency_cm-1": 48, "symmetry": "B3u", "allowed_in": "infrared", "gruneisen_parameter": null, "slope_cm-1_per_GPa": null, "kinetic_energy_and_motion": "Ag 80%, Ba 20%"}, {"frequency_cm-1": 50, "symmetry": "B3g", "allowed_in": "Raman", "gruneisen_parameter": null, "slope_cm-1_per_GPa": null, "kinetic_energy_and_motion": "Ba 100%"}, {"frequency_cm-1": 51, "symmetry": "B1u", "allowed_in": "infrared", "gruneisen_parameter": 1.4, "slope_cm-1_per_GPa": 3.1, "kinetic_energy_and_motion": "Ba 59%, Ag 41%"}, {"frequency_cm-1": 54, "symmetry": "Au", "allowed_in": "neither Raman nor infrared", "gruneisen_parameter": 1.1, "slope_cm-1_per_GPa": 2.5, "kinetic_energy_and_motion": "Ag 98%"}, {"frequency_cm-1": 62, "symmetry": "B2g", "allowed_in": "Raman", "gruneisen_parameter": 0.7, "slope_cm-1_per_GPa": 1.8, "kinetic_energy_and_motion": "Ag 73%, Ba 27%"}, {"frequency_cm-1": 63, "symmetry": "B1g", "allowed_in": "Raman", "gruneisen_parameter": 0.5, "slope_cm-1_per_GPa": 1.2, "kinetic_energy_and_motion": "Ba 75%, Ag 25%"}, {"frequency_cm-1": 64, "symmetry": "Au", "allowed_in": "neither Raman nor infrared", "gruneisen_parameter": 0.6, "slope_cm-1_per_GPa": 1.6, "kinetic_energy_and_motion": "Ba 98%"}, {"frequency_cm-1": 69, "symmetry": "Ag", "allowed_in": "Raman", "gruneisen_parameter": 1.4, "slope_cm-1_per_GPa": 4.1, "kinetic_energy_and_motion": "Ba 94%"}, {"frequency_cm-1": 72, "symmetry": "Ag", "allowed_in": "Raman", "gruneisen_parameter": 1.0, "slope_cm-1_per_GPa": 3.2, "kinetic_energy_and_motion": "Ag 97%"}, {"frequency_cm-1": 74, "symmetry": "B2g", "allowed_in": "Raman", "gruneisen_parameter": 1.0, "slope_cm-1_per_GPa": 3.1, "kinetic_energy_and_motion": "Ag 89%"}, {"frequency_cm-1": 74, "symmetry": "B2u", "allowed_in": "infrared", "gruneisen_parameter": 1.1, "slope_cm-1_per_GPa": 3.6, "kinetic_energy_and_motion": "Ag 56%, Ba 44%"}, {"frequency_cm-1": 75, "symmetry": "B1u", "allowed_in": "infrared", "gruneisen_parameter": 1.3, "slope_cm-1_per_GPa": 4.1, "kinetic_energy_and_motion": "Ag 80%, Ba 20%"}, {"frequency_cm-1": 75, "symmetry": "B3u", "allowed_in": "infrared", "gruneisen_parameter": 1.9, "slope_cm-1_per_GPa": 6.1, "kinetic_energy_and_motion": "Ba 51%, Ag 49%"}, {"frequency_cm-1": 77, "symmetry": "Ag", "allowed_in": "Raman", "gruneisen_parameter": 2.4, "slope_cm-1_per_GPa": 7.8, "kinetic_energy_and_motion": "Ag 80%, Ba 20%"}, {"frequency_cm-1": 83, "symmetry": "B2g", "allowed_in": "Raman", "gruneisen_parameter": 1.3, "slope_cm-1_per_GPa": 4.7, "kinetic_energy_and_motion": "Ba 87%"}, {"frequency_cm-1": 85, "symmetry": "B1u", "allowed_in": "infrared", "gruneisen_parameter": 1.8, "slope_cm-1_per_GPa": 6.6, "kinetic_energy_and_motion": "Ba 65%, Ag 35%"}, {"frequency_cm-1": 88, "symmetry": "B3g", "allowed_in": "Raman", "gruneisen_parameter": 1.6, "slope_cm-1_per_GPa": 6.2, "kinetic_energy_and_motion": "Ag 100%"}, {"frequency_cm-1": 94, "symmetry": "B1g", "allowed_in": "Raman", "gruneisen_parameter": 1.6, "slope_cm-1_per_GPa": 6.5, "kinetic_energy_and_motion": "Ag 75%, Ba 25%"}, {"frequency_cm-1": 94, "symmetry": "B2g", "allowed_in": "Raman", "gruneisen_parameter": 1.6, "slope_cm-1_per_GPa": 6.5, "kinetic_energy_and_motion": "Ba 74%, Ag 26%"}, {"frequency_cm-1": 94, "symmetry": "B3u", "allowed_in": "infrared", "gruneisen_parameter": 1.7, "slope_cm-1_per_GPa": 6.8, "kinetic_energy_and_motion": "Ba 72%, Ag 28%"}], "bulk_modulus_GPa": 23, "percent_change_of_axes_for_1_percent_of_volume": {"a": 0.32, "b": 0.21, "c": 0.47}}, "structure": {"cell": {"a": 8.749, "b": 4.976, "c": 6.641}, "sites": [["Ba", "4c", 0.1813, 0.25, 0.1308], ["Ag", "4c", 0.033, 0.25, 0.6129]], "relaxed_in": "r²SCAN", "starting_structure": "a measured one from the Crystallography Open Database"}, "ground_state": {"method": "r²SCAN", "program": "dft", "energy_above_hull_meV_per_atom": 0, "magnetic_order": "none"}, "notes_on_the_results": {"notes": ["If it's really a metal, free electrons largely hide the infrared lines.", "A separate calculation of its harmonic spectrum, by frozen waves, found no imaginary mode at its own wavevectors."]}, "run_times": {"this_property": ["r²SCAN relaxation in a fixed cell, 6 runs (8 atoms, 280 k-points): from 10 s (1 step) to 17 s (3 steps) on 16 vCPUs (AMD EPYC), summing to 76 s.", "r²SCAN DFPT Γ-point phonons with their ground state, 3 runs (8 atoms, 280 k-points): 6.5 to 8.1 min each on 16 vCPUs (AMD EPYC), summing to 22 min.", "Together these used 6.3 vCPU-hours."]}}